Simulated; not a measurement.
{"formula": "FeNi4Cu3", "space_group": "I4/mmm", "property": "magnetic moments under pressure", "method": {"name": "r²SCAN, from cells of slightly less and more volume with the shape and atoms relaxed, at 0 K", "program": "dft", "known_error": "In our tests of r²SCAN on three strongly magnetic metals, the net moment's fall with pressure was within 12% of the measured one in two of them, but three times too small in YFe₂, and in 29 crystals whose d ln m/d ln V was 1 or more, another meta-GGA found no magnetic order in half, and typically differed by a factor of two in the rest."}, "notes": ["The remaining notes are on the crystal's structure and ground state.", "r²SCAN puts the magnetic metals Cr, Fe and Co too low in energy beside many of their compounds, so one that has been made can seem unstable, most of all where that element is among its competing phases.", "r²SCAN can give a metal moments that are too large, or that the real one lacks, and can choose the wrong order."], "caution": "The crystal's structure or ground state is in some doubt; see the notes after the results.", "values": {"log_moment_slope_with_log_volume": 0.63, "hydrostatic_bulk_modulus_GPa": 192}, "structure": {"cell": {"a": 3.595, "c": 13.615}, "sites": [["Fe", "2a", 0, 0, 0], ["Ni", "8g", 0, 0.5, 0.1236], ["Cu", "2b", 0, 0, 0.5], ["Cu", "4e", 0, 0, 0.2506]], "relaxed_in": "r²SCAN", "starting_structure": "a calculated one from the Alexandria database"}, "ground_state": {"method": "r²SCAN", "program": "dft", "energy_above_hull_meV_per_atom": 81, "magnetic_order": "ferromagnetic", "kind_of_order_is_decided_in_this_method": false}, "notes_on_the_results": {"notes": ["With 2% less and more volume (steps of 0.02 in ln V), and the shape and atoms relaxed, in the same magnetic order, the pressure changes by +4.03 and −3.65 GPa, which is a bulk modulus of 192 GPa. Each 1% of volume changes a by 0.34% and c by 0.31%.", "The integral of the spin density's size, which is 0.76 μB per atom, changes by −1.27% when squeezed and by +1.24% when stretched, so d ln m/d ln V is 0.63. The net moment changes by −0.056 and +0.053 μB per formula unit.", "The remaining notes are on the crystal's structure and ground state.", "The magnetic order is undecided, since the lowest states are too close to rank with confidence."]}, "run_times": {"this_property": ["r²SCAN relaxation in a fixed cell, 7 runs (8 atoms, 1,125 k-points, spin-polarised): from 17 s (1 step) to 31 s (3 steps) on 16 vCPUs (Intel Xeon), summing to 2.8 min."]}}